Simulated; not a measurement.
{"formula": "Ca2NiTe4O10Cl2", "space_group": "P-1", "property": "infrared spectrum", "method": {"name": "r²SCAN+U (U = 2.4 eV on Ni), from the harmonic vibrations at Γ and the Born charges, with those charges from Berry phases, and with the electronic permittivity in HSE06", "program": "dft", "known_error": "In our tests of r²SCAN on 200 measured infrared and Raman lines of 41 crystals, half of the frequencies were within 1.6% and nine in ten within 7%, soft ones worst, but no intensity was compared with a measurement; none of those tests was on a magnet."}, "notes": ["In our tests HSE06's electronic permittivity was 5% below the measured one in MnO, and 7 to 25% below PBEsol+U's in four oxides.", "By symmetry, the optical modes are 27Ag, seen in Raman spectra alone; and 27Au, seen in infrared spectra alone.", "Only a few kinds of bond are examined in naming a mode's motion, so it may also stretch others.", "The lines are at their harmonic, transverse frequencies. Stability away from Γ wasn't calculated. Intensities are areas, averaged over directions and for a mole of the formula as it's written. A relative one has the largest as 100, and is null where symmetry forbids the line. Only the main shares of the kinetic energy are given.", "The values leave out spin–orbit coupling.", "The remaining notes are on the crystal's structure and ground state.", "In our tests on oxides of divalent Mn or Ni, the gap in r²SCAN with a U was mostly too narrow, by up to 1.8 eV.", "r²SCAN+U can choose the wrong magnetic order, or give one to a crystal that really has none."], "caution": "Some of these results are doubtful; see the notes after them.", "values": {"infrared_active_lines": 27, "strongest_line_cm-1": 285, "its_intensity_km_per_mol": 1906, "total_intensity_km_per_mol": 12355, "highest_polar_longitudinal_frequency_cm-1": 827, "lines": [{"frequency_cm-1": 59, "symmetry": "Ag", "relative_intensity": null, "raman_active": true, "kinetic_energy": "Cl 65%, O 18%, Te 16%"}, {"frequency_cm-1": 61, "symmetry": "Au", "relative_intensity": 2, "raman_active": false, "kinetic_energy": "Te 42%, Cl 19%"}, {"frequency_cm-1": 84, "symmetry": "Au", "relative_intensity": 18, "raman_active": false, "kinetic_energy": "Te 55%, O 22%"}, {"frequency_cm-1": 87, "symmetry": "Ag", "relative_intensity": null, "raman_active": true, "kinetic_energy": "Te 79%"}, {"frequency_cm-1": 96, "symmetry": "Au", "relative_intensity": 9, "raman_active": false, "kinetic_energy": "Cl 60%, Te 23%"}, {"frequency_cm-1": 98, "symmetry": "Ag", "relative_intensity": null, "raman_active": true, "kinetic_energy": "Te 62%, O 15%"}, {"frequency_cm-1": 104, "symmetry": "Au", "relative_intensity": 9, "raman_active": false, "kinetic_energy": "Cl 35%, Te 26%, O 18%"}, {"frequency_cm-1": 107, "symmetry": "Ag", "relative_intensity": null, "raman_active": true, "kinetic_energy": "Te 50%, Cl 28%, O 19%"}, {"frequency_cm-1": 122, "symmetry": "Ag", "relative_intensity": null, "raman_active": true, "kinetic_energy": "Te 41%, Cl 40%"}, {"frequency_cm-1": 124, "symmetry": "Au", "relative_intensity": 0, "raman_active": false, "kinetic_energy": "Te 52%, Cl 28%, O 16%"}, {"frequency_cm-1": 125, "symmetry": "Ag", "relative_intensity": null, "raman_active": true, "kinetic_energy": "Te 62%"}, {"frequency_cm-1": 133, "symmetry": "Ag", "relative_intensity": null, "raman_active": true, "kinetic_energy": "Te 50%, Cl 26%, O 23%"}, {"frequency_cm-1": 135, "symmetry": "Au", "relative_intensity": 8, "raman_active": false, "kinetic_energy": "Te 40%, O 19%, Ni 18%"}, {"frequency_cm-1": 151, "symmetry": "Au", "relative_intensity": 11, "raman_active": false, "kinetic_energy": "Cl 34%, Te 28%, Ni 17%"}, {"frequency_cm-1": 156, "symmetry": "Ag", "relative_intensity": null, "raman_active": true, "kinetic_energy": "O 50%, Ca 29%, Te 20%"}, {"frequency_cm-1": 156, "symmetry": "Au", "relative_intensity": 23, "raman_active": false, "kinetic_energy": "O 71%"}, {"frequency_cm-1": 169, "symmetry": "Ag", "relative_intensity": null, "raman_active": true, "kinetic_energy": "Ca 38%, Cl 23%, O 21%"}, {"frequency_cm-1": 177, "symmetry": "Ag", "relative_intensity": null, "raman_active": true, "kinetic_energy": "Cl 69%"}, {"frequency_cm-1": 186, "symmetry": "Au", "relative_intensity": 17, "raman_active": false, "kinetic_energy": "Cl 41%, Ni 27%, O 16%"}, {"frequency_cm-1": 189, "symmetry": "Au", "relative_intensity": 14, "raman_active": false, "kinetic_energy": "Ca 35%, Ni 29%, O 27%"}, {"frequency_cm-1": 199, "symmetry": "Au", "relative_intensity": 11, "raman_active": false, "kinetic_energy": "O 55%, Te 19%"}, {"frequency_cm-1": 206, "symmetry": "Au", "relative_intensity": 22, "raman_active": false, "kinetic_energy": "Ca 53%, O 29%"}, {"frequency_cm-1": 210, "symmetry": "Ag", "relative_intensity": null, "raman_active": true, "kinetic_energy": "O 54%, Ca 23%"}, {"frequency_cm-1": 213, "symmetry": "Ag", "relative_intensity": null, "raman_active": true, "kinetic_energy": "Ca 40%, O 30%, Te 27%"}, {"frequency_cm-1": 220, "symmetry": "Au", "relative_intensity": 5, "raman_active": false, "kinetic_energy": "O 36%, Ca 29%, Ni 20%"}, {"frequency_cm-1": 245, "symmetry": "Ag", "relative_intensity": null, "raman_active": true, "kinetic_energy": "O 45%, Ca 39%"}, {"frequency_cm-1": 252, "symmetry": "Ag", "relative_intensity": null, "raman_active": true, "kinetic_energy": "O 57%, Ca 30%"}, {"frequency_cm-1": 263, "symmetry": "Au", "relative_intensity": 20, "raman_active": false, "kinetic_energy": "Ni 35%, O 34%, Ca 22%"}, {"frequency_cm-1": 270, "symmetry": "Ag", "relative_intensity": null, "raman_active": true, "kinetic_energy": "Ca 46%, O 40%"}, {"frequency_cm-1": 273, "symmetry": "Au", "relative_intensity": 7, "raman_active": false, "kinetic_energy": "Ca 34%, Ni 30%, O 17%"}, {"frequency_cm-1": 285, "symmetry": "Au", "relative_intensity": 100, "raman_active": false, "kinetic_energy": "O 73%"}, {"frequency_cm-1": 290, "symmetry": "Ag", "relative_intensity": null, "raman_active": true, "kinetic_energy": "O 55%, Te 40%"}, {"frequency_cm-1": 336, "symmetry": "Au", "relative_intensity": 11, "raman_active": false, "kinetic_energy": "O 80%"}, {"frequency_cm-1": 341, "symmetry": "Ag", "relative_intensity": null, "raman_active": true, "kinetic_energy": "O 92%"}, {"frequency_cm-1": 360, "symmetry": "Ag", "relative_intensity": null, "raman_active": true, "kinetic_energy": "O 90%"}, {"frequency_cm-1": 366, "symmetry": "Ag", "relative_intensity": null, "raman_active": true, "kinetic_energy": "O 90%"}, {"frequency_cm-1": 368, "symmetry": "Au", "relative_intensity": 6, "raman_active": false, "kinetic_energy": "O 87%"}, {"frequency_cm-1": 388, "symmetry": "Au", "relative_intensity": 15, "raman_active": false, "kinetic_energy": "O 94%"}, {"frequency_cm-1": 403, "symmetry": "Ag", "relative_intensity": null, "raman_active": true, "kinetic_energy": "O 95%"}, {"frequency_cm-1": 422, "symmetry": "Au", "relative_intensity": 35, "raman_active": false, "kinetic_energy": "O 84%"}, {"frequency_cm-1": 464, "symmetry": "Au", "relative_intensity": 55, "raman_active": false, "kinetic_energy": "O 96%", "motion": "stretches Te–O"}, {"frequency_cm-1": 470, "symmetry": "Ag", "relative_intensity": null, "raman_active": true, "kinetic_energy": "O 94%"}, {"frequency_cm-1": 478, "symmetry": "Au", "relative_intensity": 14, "raman_active": false, "kinetic_energy": "O 81%"}, {"frequency_cm-1": 520, "symmetry": "Ag", "relative_intensity": null, "raman_active": true, "kinetic_energy": "O 98%", "motion": "stretches Te–O"}, {"frequency_cm-1": 584, "symmetry": "Au", "relative_intensity": 60, "raman_active": false, "kinetic_energy": "O 91%", "motion": "stretches Te–O"}, {"frequency_cm-1": 618, "symmetry": "Ag", "relative_intensity": null, "raman_active": true, "kinetic_energy": "O 92%", "motion": "stretches Te–O"}, {"frequency_cm-1": 634, "symmetry": "Au", "relative_intensity": 9, "raman_active": false, "kinetic_energy": "O 90%", "motion": "stretches Te–O"}, {"frequency_cm-1": 659, "symmetry": "Ag", "relative_intensity": null, "raman_active": true, "kinetic_energy": "O 92%", "motion": "stretches Te–O"}, {"frequency_cm-1": 666, "symmetry": "Ag", "relative_intensity": null, "raman_active": true, "kinetic_energy": "O 95%", "motion": "stretches Te–O"}, {"frequency_cm-1": 677, "symmetry": "Au", "relative_intensity": 82, "raman_active": false, "kinetic_energy": "O 90%", "motion": "stretches Te–O"}, {"frequency_cm-1": 768, "symmetry": "Ag", "relative_intensity": null, "raman_active": true, "kinetic_energy": "O 92%", "motion": "stretches Te–O"}, {"frequency_cm-1": 769, "symmetry": "Au", "relative_intensity": 40, "raman_active": false, "kinetic_energy": "O 92%", "motion": "stretches Te–O"}, {"frequency_cm-1": 792, "symmetry": "Au", "relative_intensity": 44, "raman_active": false, "kinetic_energy": "O 91%", "motion": "stretches Te–O"}, {"frequency_cm-1": 813, "symmetry": "Ag", "relative_intensity": null, "raman_active": true, "kinetic_energy": "O 92%", "motion": "stretches Te–O"}]}, "structure": {"cell": {"a": 5.497, "b": 7.191, "c": 8.737, "alpha": 70.41, "beta": 79.45, "gamma": 77.47}, "sites": [["Ca", "2i", 0.1688, 0.0995, 0.6052], ["Ni", "1a", 0, 0, 0], ["Te", "2i", 0.3903, 0.1811, 0.1095], ["Te", "2i", 0.3895, 0.5856, 0.6484], ["Cl", "2i", 0.1125, 0.6372, 0.1437], ["O", "2i", 0.1117, 0.0556, 0.1849], ["O", "2i", 0.1669, 0.7972, 0.5394], ["O", "2i", 0.3321, 0.3991, 0.5246], ["O", "2i", 0.3501, 0.0438, 0.8728], ["O", "2i", 0.4503, 0.1797, 0.3236]], "relaxed_in": "r²SCAN+U (U = 2.4 eV on Ni)", "starting_structure": "a calculated one from the Open Quantum Materials Database"}, "ground_state": {"method": "r²SCAN+U", "program": "dft", "energy_above_hull_meV_per_atom": 0, "magnetic_order": "ferromagnetic", "kind_of_order_is_decided_in_this_method": false}, "notes_on_the_results": {"notes": ["The second strongest line, at 677 cm⁻¹, is 82% as strong as the strongest, so a small error could make them change places.", "The Born charges, as means over directions and each element's atoms, are 2.72 for Ca, 2.06 for Ni, 3.83 for Te, −1.48 for Cl and −1.99 for O. A line's dipole needn't follow from the mean Born charges, since their principal values run from 1.42 to 2.59 for Ni, from 2.38 to 5.69 for Te, from −1.84 to −0.98 for Cl and from −4.32 to −0.83 for O.", "The remaining notes are on the crystal's structure and ground state.", "The magnetic order is undecided, since the lowest states are too close to rank with confidence.", "The gap depends on the order: in r²SCAN+U and on the same k-points, another state, with opposed spins and no net moment, has a gap that is 0.14 eV wider."]}, "run_times": {"this_property": ["r²SCAN+U finite-difference Γ-point phonons with their ground state (19 atoms, 45 k-points, spin-polarised): 18 min on 16 vCPUs (Intel Xeon).", "r²SCAN+U single point with Berry-phase polarisation, 58 runs (19 atoms, 60 k-points, spin-polarised): 19 s to 1.9 min each on 16 vCPUs (Intel Xeon), summing to 35 min.", "HSE06 single point (19 atoms, 8 k-points, spin-polarised): 28 s on 16 vCPUs (Intel Xeon).", "HSE06 DFPT permittivity and Born charges with their ground state (19 atoms, 8 k-points, further k-points of its own for the field's response, spin-polarised): 12 min on 16 vCPUs (Intel Xeon).", "Together these used 17 vCPU-hours."]}}